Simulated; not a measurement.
{"formula": "Ba2LaNbO6", "space_group": "C2/m", "property": "effective masses", "method": {"name": "r²SCAN without spin–orbit coupling or phonons, as the bare bands' conductivity masses, averaged over each edge's carriers at 300 K", "program": "The DFT code and BoltzTraP2 26.3.1", "known_error": "In our tests against HSE06 with spin–orbit coupling, r²SCAN's mean masses were 8% off for the electrons of 12 semiconductors and 13% off for the holes of nine, which were mostly too light."}, "notes": ["A carrier's mass is the harmonic mean over directions.", "The distance to the next band is the least at one k-point, among the states within 0.1 eV of the edge.", "Coordinates of k are in the reciprocal axes of the conventional cell.", "The remaining notes are on the crystal's structure and ground state.", "In a wide-gap oxide of Ti, V, Nb, Ta, Mo or W, the gap in r²SCAN is typically 0 to 15% below the measured edge of absorption, by our tests."], "caution": "Some of these results are doubtful; see the notes after them.", "values": {"electron_mass_mₑ": 0.87, "electron_masses_by_direction_mₑ": {"along b": 0.58, "at 5° from c": 0.65, "at 5° from the normal to the bc plane": 5.7}, "electron_density_of_states_mass_mₑ": 1.3, "effective_density_of_conduction_states_at_300_K_per_cm3": 3.8e+19, "conduction_bottom_at": "zone-boundary point k = (1, 0, 0)", "distance_to_the_next_conduction_band_eV": 0.43, "hole_mass_mₑ": 2.8, "hole_masses_by_direction_mₑ": {"normal to the bc plane": 2.3, "along c": 2.4, "along b": 4.7}, "hole_density_of_states_mass_mₑ": 8.9, "effective_density_of_valence_states_at_300_K_per_cm3": 6.7e+20, "valence_top_at": "near k = (0.68, 0.3, −0.59)", "distance_to_the_next_valence_band_eV": 0.04}, "structure": {"cell": {"a": 10.529, "b": 6.093, "c": 6.171, "beta": 125.14}, "sites": [["Ba", "4i", 0.2478, 0, 0.7407], ["La", "2a", 0, 0, 0], ["Nb", "2d", 0, 0.5, 0.5], ["O", "4i", 0.2737, 0, 0.2011], ["O", "8j", 0.0402, 0.2687, 0.3152]], "relaxed_in": "r²SCAN", "starting_structure": "a measured one from the Crystallography Open Database"}, "ground_state": {"method": "r²SCAN", "program": "dft", "energy_above_hull_meV_per_atom": 0, "magnetic_order": "none"}, "notes_on_the_results": {"notes": ["A check of the slopes at some points suggests that the interpolation makes the holes about 8% too light."]}, "run_times": {"this_property": ["r²SCAN single point with band energies, 2 runs (10 atoms, 60 k-points): 4 s (bands at 1 k-point) and 13 s (bands at 100 k-points) on 4 vCPUs.", "r²SCAN single point with band energies, 4 runs (10 atoms, 60 k-points): from 9 s (bands at 320 k-points) to 18 s (bands at 264 k-points) on 16 vCPUs, summing to 48 s.", "BoltzTraP2, band interpolation and Boltzmann transport (10 atoms, 9 bands, 608 irreducible k-points): 12 s on 4 vCPUs (AMD EPYC).", "Together these used 15 vCPU-minutes."]}}